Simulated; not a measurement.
{"conductor": "W (bcc)", "boundary": "Σ27 (115)[1-10] symmetric tilt boundary", "disorientation_deg": 31.6, "series": ["The resistance of grain boundaries in W (bcc): symmetric tilt about [1-10]", "The resistance of the Σ27 (115)[1-10] symmetric tilt boundary in cubic conductors"], "method": "Landauer transmission at zero bias between two semi-infinite perfect crystals, from plane-wave PAW DFT in our DFT code, in r²SCAN, PBEsol, LAK (the meta-GGA of Lebeda, Aschebrock and Kümmel) and PBEsol+SOC (with spin–orbit coupling), all on one structure. The junction's potential comes from a slab of 159 atoms, with about 15 Å or more of each crystal, k-points that span 38 Å or more, a Gaussian smearing of 0.1 eV and no search for lower electronic states. Each crystal's potential comes from a bulk run of its own. The plane waves fade out smoothly around 330 eV in r²SCAN, 330 eV in PBEsol, 570 eV in LAK and 330 eV in PBEsol+SOC. The conductance per area, G, is averaged over the electrons' energies at 300 K, with the atoms at rest, and is summed over 342 inequivalent k-points in r²SCAN, which the program refined. With G₁ and G₂ the perfect crystals' ballistic conductances, the specific resistance is 1/G − (1/G₁ + 1/G₂)/2, a formula that takes the arriving electrons' directions to be randomised. 1 fΩ m² is 10⁻¹⁵ Ω m². In r²SCAN, PBEsol, LAK and PBEsol+SOC we left out the program's second self-consistent run, at 300 K and on refined k-points.", "structure_found_by": "The clean boundary is flat, ordered and at 0 K. 1,155 trials on interatomic potentials, ranked by the learned potential PET-MAD, proposed its forms. r²SCAN relaxed the best in a periodic bicrystal, whose boundaries are about 13 Å apart, and this is the lowest that ended soundly, or the simplest that ties with it. It was then set between two perfect crystals at r²SCAN's lattice, which were held at the offset of that bicrystal's grains, and r²SCAN relaxed the 19 Å between them again, in a slab with about 7 Å or more of each.", "tests": "On 15 ordered grain boundaries in 11 conductors, 25 Å of each crystal in the slab changed the resistance by at most 0.5%. Relaxing a region about 10 Å thicker around each of those boundaries changed its resistance by at most 2%. As a second code, SIESTA with TBtrans repeated 200 of our smaller ordered boundaries in PBEsol, on the same structures and by the same formula. Of those, 95 had a guest, and 183 were drawn at random. It gave no result on 2 more. Our DFT code's whole resistance differed from SIESTA's by a median 1.3%, and by at most 20%.", "lab_check": "This method missed its lab check. As a share of what measured polycrystals show for each boundary crossed, which is itself uncertain by up to twofold, the median resistance of clean coincidence boundaries was about 90% in Al, 20% in Cu and 20% in Ni. Against less certain measurements it was about 50% in Au and 80% in Mo. Aluminium's coherent twin resisted 9 times as much as in its one measurement, in each of two programs. Earlier studies by this method missed too, as real boundaries in bulk metals resisted more than the calculated ones.", "results": {"r²SCAN": {"specific_resistance_fOhm_m2": 1.24, "conductance_per_fOhm_m2": 0.4201, "perfect_crystal's_ballistic_conductance_per_fOhm_m2": 0.875, "percent_of_channels_reflected": 52.0, "program's_estimate_of_the_k_sum's_error_in_the_conductance_percent": 0.9}, "PBEsol": {"specific_resistance_fOhm_m2": 1.16, "conductance_per_fOhm_m2": 0.4536, "perfect_crystal's_ballistic_conductance_per_fOhm_m2": 0.955, "percent_of_channels_reflected": 52.5, "program's_estimate_of_the_k_sum's_error_in_the_conductance_percent": 0.9}, "LAK": {"specific_resistance_fOhm_m2": 1.41, "conductance_per_fOhm_m2": 0.3682, "perfect_crystal's_ballistic_conductance_per_fOhm_m2": 0.769, "percent_of_channels_reflected": 52.1, "program's_estimate_of_the_k_sum's_error_in_the_conductance_percent": 0.8}, "PBEsol+SOC": {"specific_resistance_fOhm_m2": 1.43, "conductance_per_fOhm_m2": 0.3763, "perfect_crystal's_ballistic_conductance_per_fOhm_m2": 0.812, "percent_of_channels_reflected": 53.7, "program's_estimate_of_the_k_sum's_error_in_the_conductance_percent": 0.9}}, "range_across_methods_as_percent_of_their_mean": 20.5, "resistivity_that_one_such_boundary_across_a_line_every_10_nm_would_add_uOhm_cm": {"r²SCAN": 12.4, "PBEsol": 11.6, "LAK": 14.1, "PBEsol+SOC": 14.3}, "copper_calculated_likewise": {"boundary": "Σ5 (210)[001] symmetric tilt boundary", "specific_resistance_fOhm_m2": {"r²SCAN": 0.142, "PBEsol": 0.14, "LAK": 0.146}, "this_boundary's_over_that": {"r²SCAN": 8.7, "PBEsol": 8.3, "LAK": 9.7}}, "the_boundary": {"about": "In r²SCAN, for the clean boundary in the periodic bicrystal. A bond joins atoms within 3.83 Å. An atom is disturbed if its neighbours lie, as a root mean square, over a tenth of the shortest bond from their places in either grain.", "lattice_constants_A": [3.169, 3.169, 3.169], "energy_J_m2": 2.909, "excess_volume_A3_per_A2": 0.35, "repeat's_area_A2": 52.2, "the_boundary's_plane_is": "no mirror or glide plane", "disturbed_atoms_per_nm2": 34.5, "net_bonds_missing_per_nm2": 11.5, "shortest_distances_A": {"bicrystal": {"W–W": 2.52}, "bulk": {"W–W": 2.74}}}, "its_electrons": {"method": "r²SCAN", "percent_reflected_at_0.15_eV_below_the_Fermi_level_at_it_and_0.15_eV_above": [52, 52, 55], "least_and_most_Bader_charge_e": {"between_the_crystals": {"W": [-0.27, 0.26]}, "in_the_lower_crystal": {"W": 0.01}}}, "structure": {"repeat_in_the_plane_A": [[4.4816, 0.0, 0.0], [2.2408, 11.6436, 0.0]], "lower_crystal": {"fills_the_heights_below_A": 3.462, "vectors_A": [[-4.4816, 0.0, 0.0], [2.2408, -11.6436, 0.0], [2.2408, -4.7437, 0.3049]], "atoms_A": [["W", 3.361, 7.135, 6.359]]}, "atoms_between_A": [["W", 1.12, 3.254, 3.616], ["W", 5.602, 10.156, 3.914], ["W", 3.361, 5.413, 4.232], ["W", 1.12, 0.672, 4.524], ["W", 5.602, 7.563, 4.834], ["W", 3.361, 2.829, 5.137], ["W", 3.361, 9.723, 5.448], ["W", 1.12, 4.983, 5.753], ["W", 3.361, 0.247, 6.033], ["W", 3.361, 7.125, 6.367], ["W", 1.12, 2.404, 6.68], ["W", 5.602, 9.289, 6.961], ["W", 3.361, 4.55, 7.294], ["W", 3.361, 11.457, 7.551], ["W", 5.602, 6.688, 7.891], ["W", 3.361, 1.985, 8.184], ["W", 3.361, 8.844, 8.492], ["W", 1.12, 4.141, 8.816], ["W", 5.602, 11.051, 9.029], ["W", 3.361, 6.241, 9.44], ["W", 1.12, 1.564, 9.727], ["W", 5.602, 8.382, 9.993], ["W", 3.361, 3.728, 10.389], ["W", 3.361, 10.629, 10.522], ["W", 1.12, 5.837, 11.025], ["W", 3.361, 1.1, 11.187], ["W", 3.361, 7.824, 11.566], ["W", 1.12, 3.293, 11.819], ["W", 5.602, 10.183, 11.884], ["W", 5.602, 7.586, 13.192], ["W", 3.361, 9.733, 13.205], ["W", 3.361, 2.772, 13.228], ["W", 1.12, 0.703, 13.535], ["W", 3.361, 5.414, 13.757], ["W", 5.602, 10.134, 14.573], ["W", 1.12, 3.236, 14.65], ["W", 3.361, 7.882, 14.964], ["W", 3.361, 1.06, 15.266], ["W", 1.12, 5.789, 15.421], ["W", 3.361, 10.577, 15.977], ["W", 3.361, 3.667, 16.133], ["W", 5.602, 8.355, 16.492], ["W", 1.12, 1.512, 16.777], ["W", 3.361, 6.215, 17.03], ["W", 5.602, 11.001, 17.451], ["W", 1.12, 4.095, 17.662], ["W", 3.361, 8.81, 18.012], ["W", 3.361, 1.942, 18.297], ["W", 5.602, 6.647, 18.577], ["W", 3.361, 11.42, 18.942], ["W", 3.361, 4.514, 19.194], ["W", 5.602, 9.244, 19.527], ["W", 1.12, 2.364, 19.818], ["W", 3.361, 7.086, 20.121], ["W", 3.361, 0.204, 20.451], ["W", 1.12, 4.94, 20.73], ["W", 3.361, 9.679, 21.051], ["W", 3.361, 2.789, 21.352], ["W", 5.602, 7.52, 21.653], ["W", 1.12, 0.631, 21.968], ["W", 3.361, 5.369, 22.26]], "upper_crystal": {"fills_the_heights_above_A": 22.417, "vectors_A": [[4.4816, 0.0, 0.0], [-2.2408, 11.6436, 0.0], [-2.2408, 4.7437, 0.3049]], "atoms_A": [["W", 3.361, 4.508, 19.215]]}}, "run_times": ["r²SCAN relaxation between two leads, in our DFT code (107 atoms): 14 s on one H100.", "r²SCAN transmission in our DFT code (159 atoms): 143 s on one H100.", "PBEsol transmission in our DFT code (159 atoms): 166 s on one H100.", "LAK transmission in our DFT code (159 atoms): 187 s on one H100.", "PBEsol+SOC transmission in our DFT code (159 atoms): 784 s on one H100."]}